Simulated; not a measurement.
{"formula": "CrC6O6", "space_group": "Pnma", "property": "an error bar on a formation energy", "method": {"name": "BEEF-vdW's ensemble, starting from the crystal as relaxed in r²SCAN+rVV10", "program": "VASP 6.6.1", "settings": {"compare": "elements"}, "run_in": "BEEF-vdW", "as_run": ["Energies in BEEF-vdW, by VASP. Each spread is one standard deviation over its ensemble of functionals, with the structures and densities held.", "The crystal was relaxed again in BEEF-vdW, without spin, as its ground state had no moments, and its volume grew by 14.5%."], "by_quantity": ["formation energy: BEEF-vdW, with its ensemble's spread"], "in_general": "The crystal, its elements and competing phases are relaxed in BEEF-vdW, which has an ensemble of variants (Wellendorff et al., 2012). All variants are GGAs with the same dispersion, so their spread misses shared errors. Of our 124 nonmagnetic compounds, 65% had a measured enthalpy within one spread. BEEF-vdW's formation enthalpies averaged 0.18 eV per atom too shallow for insulators, 0.12 for carbides, nitrides and borides, and about right for intermetallics. VASP gives the energies, their parts, forces and stresses, and ASE makes the ensemble's members from the parts. Our own scripts step the structures to their minima, take differences between phases, and work out the members' spread and shares."}, "notes": ["Energies in BEEF-vdW, by VASP. Each spread is one standard deviation over its ensemble of functionals, with the structures and densities held.", "It wasn't set against any competing phase."], "caution": "Some of these results are doubtful; see the notes after them.", "structure": {"cell": {"a": 11.274, "b": 10.76, "c": 6.097}, "sites": [["Cr", "4c", 0.1283, 0.25, 0.0579], ["C", "4c", 0.0382, 0.25, 0.7961], ["C", "4c", 0.2199, 0.25, 0.3173], ["C", "8d", 0.0276, 0.1265, 0.1765], ["C", "8d", 0.2267, 0.1242, 0.9385], ["O", "4c", 0.2756, 0.25, 0.4745], ["O", "4c", 0.4848, 0.25, 0.8634], ["O", "8d", 0.0343, 0.5523, 0.753], ["O", "8d", 0.2155, 0.5474, 0.3659]], "relaxed_in": "r²SCAN+rVV10", "starting_structure": "a calculated one from the Materials Project"}, "values": {"formation_energy_in_BEEF-vdW_in_eV_per_atom": "-0.805 (relaxed again to a volume 14% larger than its ground state's)", "spread_of_the_formation_energy_over_BEEF-vdW's_ensemble_in_eV_per_atom": "0.116 (relaxed again to a volume 14% larger than its ground state's)"}, "notes_on_the_results": {"notes": ["The crystal was relaxed again in BEEF-vdW, without spin, as its ground state had no moments, and its volume grew by 14.5%.", "Formation energy: −0.805 eV per atom, with a spread of 0.116, from antiferromagnetic bcc Cr (space group Im-3m), graphite (space group P6_3/mmc) and O₂ molecules.", "In BEEF-vdW the crystal relaxed again to a volume 14% larger than its ground state's. So a difference from a value for the ground state's structure may be partly the structure's."], "on_the_method": {"uncertainty_of_the_calculation": {"formation energy": "0.12 eV per atom"}}}, "run_times": {"this_calculation": ["VASP, BEEF-vdW single point (52 atoms, 12 k-points, light settings): 3.8 min on 32 vCPUs (AMD EPYC).", "The learned potential PET-OMat, finite-difference Hessian to precondition DFT's relaxation, 2 runs (52 atoms): 13 to 15 s each on 4 vCPUs.", "VASP, BEEF-vdW relaxation, 2 runs (52 atoms): 20 min (24 k-points, 3 steps) and 50 min (12 k-points, 10 steps) on 32 vCPUs.", "VASP, BEEF-vdW single point with its error ensemble (52 atoms, 24 k-points): 12 min on 32 vCPUs (Intel Xeon).", "VASP, BEEF-vdW single point with its error ensemble, 3 runs: from 32 s (4 atoms, 3,872 k-points) to 4.4 min (2 atoms, 1 k-point, spin-polarised) on 16 vCPUs (AMD EPYC), summing to 5.5 min.", "Together these used 47 vCPU-hours."]}}